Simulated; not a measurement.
{"formula": "SrCu(TeO3)2", "space_group": "C2/c", "property": "lattice thermal conductivity", "of": {"temperature_K": 300}, "method": {"name": "the phonons' Boltzmann equation with three-phonon, four-phonon and isotope scattering but none by spins, and wave-like tunnelling between branches, on forces from r²SCAN", "program": "The DFT code, phono3py 4.13 and FourPhonon 1.3, with our own scripts for the force constants", "known_error": "In our test of r²SCAN near 300 K on 44 crystals that are bonded in three dimensions, it lay typically 13% above single crystals' measured values and 50% above polycrystals', and one in ten was off by a factor of 2. None of those was a metal or a magnet, or held hydrogen."}, "notes": ["The crystal is taken as perfectly ordered, and any mixing of its elements on one kind of site, as in a solid solution, would usually lower the conductivity, and greatly if their masses differ widely.", "The conductivity is a mean over directions, for the perfect lattice as it is at 0 K, whether or not that survives to this temperature.", "The force constants were fitted to the forces in 36 randomly displaced supercells, with Born charges found by perturbation theory with PBEsol+U, on the crystal as relaxed in that, with a U of 7 eV on Cu.", "The strongest bonds set the cubic forces' share, which says little of a loosely held atom.", "The carriers' medians are weighted by the heat that each mode carries, and that of the free path needn't be the product of the other two. These medians follow whichever modes still carry the heat, so more scattering can raise them.", "Branches are counted from the lowest at each wavevector.", "The phonons' mesh has 378 wavevectors, and a listed mode's share of the heat is that of all its equivalent wavevectors together. The modes nearest Γ also stand for the longer waves that the mesh misses, so their shares, and those of the lowest frequencies, depend on the mesh.", "Tunnelling between branches is in the conductivity, and is left out of the shares of the heat and of the medians.", "An element's sites are numbered in the order in which the structure lists them.", "The heat capacity and the diffusivity too are the vibrations' alone.", "Wavevectors q are in the reciprocal axes of the conventional cell.", "The values leave out spin–orbit coupling.", "The remaining notes are on the crystal's structure and ground state.", "r²SCAN binds monovalent Cu in oxides too weakly against divalent Cu and the metal, by about 0.1 eV for each Cu atom in our test against measurement. So it makes Cu₂O unstable against CuO and Cu, though the real one is stable.", "r²SCAN can choose the wrong magnetic order, or give one to a crystal that really has none."], "caution": "The crystal's structure or ground state is in some doubt; see the notes after the results.", "structure": {"cell": {"a": 8.232, "b": 5.334, "c": 15.075, "beta": 89.92}, "sites": [["Sr", "4e", 0, 0.0612, 0.25], ["Cu", "4a", 0, 0, 0], ["Te", "8f", 0.1548, 0.5017, 0.089], ["O", "8f", 0.0473, 0.1896, 0.6057], ["O", "8f", 0.0317, 0.2918, 0.4229], ["O", "8f", 0.1995, 0.4281, 0.2054]], "relaxed_in": "r²SCAN", "starting_structure": "a calculated one from the Open Quantum Materials Database"}, "values": {"conductivity_W_per_m_K": 2.4, "conductivity_by_axis_W_per_m_K": {"a": 1.8, "b": 3.2, "c": 2.2}, "principal_conductivities_W_per_m_K": [1.6, 2.4, 3.2], "isotopically_pure_conductivity_W_per_m_K": 2.4, "conductivity_in_100_nm_grains_W_per_m_K": 1.9, "conductivity_by_axis_within_one_100_nm_grain_W_per_m_K": {"a": 1.4, "b": 2.6, "c": 1.8}, "frequency_below_which_heat_is_carried_in_100_nm_grains_cm-1": {"50%": 53, "90%": 215}, "percent_of_heat_by_the_lowest_three_branches_in_100_nm_grains": 43, "lattice_thermal_diffusivity_mm2_per_s": 1.2, "isochoric_heat_capacity_MJ_per_m3_K": 2.0, "heat_carriers": {"median_free_path_nm": 14, "median_speed_km_per_s": 2.0, "median_lifetime_ps": 7.1, "percent_of_heat_capacity_that_carries_half_the_heat": 1.5}, "frequency_below_which_heat_is_carried_cm-1": {"50%": 46, "90%": 190}, "percent_of_heat_by_frequency_cm-1": {"0 to 25": 22, "25 to 50": 34, "50 to 75": 19, "75 to 100": 7, "100 to 125": 3, "125 to 150": 1, "150 to 175": 2, "175 to 200": 3, "200 to 225": 2, "225 to 250": 2, "over 250": 5}, "percent_of_heat_by_branch": {"1": 17, "2": 19, "3": 17, "4": 8, "5": 9, "6": 4, "7 to 60": 26}, "modes_that_carry_the_most_heat": [{"branch": 3, "at": "q = (1/7, 1/9, 0)", "equivalent_wavevectors": 4, "frequency_cm-1": 34, "speed_km_per_s": 4.1, "lifetime_ps": 16, "percent_of_heat": 2.6}, {"branch": 3, "at": "q = (0, 1/9, 0)", "equivalent_wavevectors": 2, "frequency_cm-1": 30, "speed_km_per_s": 4.1, "lifetime_ps": 24, "percent_of_heat": 2.5}, {"branch": 2, "at": "q = (0, 1/9, 0)", "equivalent_wavevectors": 2, "frequency_cm-1": 21, "speed_km_per_s": 2.9, "lifetime_ps": 47, "percent_of_heat": 2.4}, {"branch": 2, "at": "q = (1/7, 0, 0)", "equivalent_wavevectors": 2, "frequency_cm-1": 13, "speed_km_per_s": 2.2, "lifetime_ps": 93, "percent_of_heat": 2.1}, {"branch": 3, "at": "q = (1/7, 0, 0)", "equivalent_wavevectors": 2, "frequency_cm-1": 20, "speed_km_per_s": 3.7, "lifetime_ps": 30, "percent_of_heat": 1.9}, {"branch": 2, "at": "q = (1/7, 1/9, 0)", "equivalent_wavevectors": 4, "frequency_cm-1": 24, "speed_km_per_s": 2.8, "lifetime_ps": 22, "percent_of_heat": 1.7}, {"branch": 2, "at": "q = (0, 0, 1/3)", "equivalent_wavevectors": 2, "frequency_cm-1": 20, "speed_km_per_s": 2.8, "lifetime_ps": 32, "percent_of_heat": 1.7}, {"branch": 5, "at": "q = (0, 1/9, 1/3)", "equivalent_wavevectors": 4, "frequency_cm-1": 46, "speed_km_per_s": 4.2, "lifetime_ps": 9.1, "percent_of_heat": 1.7}], "heat_capacity_weighted_anharmonic_linewidth_percent_of_frequency": 2.7, "cubic_forces_at_classical_thermal_displacements_percent_of_harmonic": 17, "four_phonon_percent_of_heat_carrying_phonons_scattering": 9, "tunnelling_percent_of_conductivity": 12}, "ground_state": {"method": "r²SCAN", "program": "dft", "energy_above_hull_meV_per_atom": 51, "magnetic_order": "antiferromagnetic"}, "notes_on_the_results": {"notes": ["The direction of the lowest principal value lies 30° from a.", "The forces are those of the antiferromagnetic state that was calculated, at 0 K. Its spins then have less symmetry than the crystal, so the fit averages the force constants over their domains, and misses the harmonic forces by 0.4%. Heat that the spins carry is left out, and so is their scattering of phonons. That scattering would lower the lattice's part, above all where the spins are disordered. In our test at 300 K, MnF₂, MnO and MnTe, and NiO and Fe₂O₃ with a U, came out at 0.7 to 1.4 times their measured conductivities, but Cr₂O₃ at 3.4 times.", "The conductivity would be 10% higher without four-phonon scattering, and 1% lower in the relaxation-time approximation.", "Our own correction for the longest sound waves, which phono3py's mesh samples poorly, gives 11% of the conductivity.", "The grains' walls are taken to scatter every phonon. The conductivity in grains includes 0.29 W/(m K) of tunnelling, which was calculated again with the walls' scattering added to the modes' widths. The values by axis within one grain include tunnelling.", "Tunnelling isn't calculated again for the mean values without four-phonon scattering and with one isotope of each element, but is held at 0.29 W/(m K).", "By the fitted force constants, the lowest optical mode at Γ is 48 cm⁻¹, moving the atoms mostly along a, with 42% of its kinetic energy on Te, 34% on Sr and 23% on O (13% on O3); and the lowest mode of the waves that double the cell, at q = (0, 0, 1/2), is 25 cm⁻¹, moving the atoms mostly along a, with 50% of its kinetic energy on Te, 20% on O, 18% on Sr and 12% on Cu. Under 40 cm⁻¹ the fit can be off by tens of cm⁻¹, and can hide a weak instability. A mode can be low because its atoms are heavy, so these shares needn't show which atom is held most loosely.", "A separate calculation of its harmonic spectrum, by frozen waves, found no imaginary mode at its own wavevectors.", "The remaining notes are on the crystal's structure and ground state.", "The crystal lies 51 meV per atom above another structure of this formula, in space group P4_132.", "Without a U, the gap in r²SCAN of a compound with moments on an open d shell can be several times too narrow."]}, "run_times": {"this_property": ["Drawing of randomly displaced supercells: 2 s on 4 vCPUs (AMD EPYC).", "r²SCAN single point, 40 runs (spin-polarised): from 36 s (120 atoms, 4 k-points) to 6.0 min (200 atoms, 2×2×2 k-mesh) on 16 vCPUs (AMD EPYC), summing to 59 min.", "PBEsol+U single point, 3 runs (40 atoms, spin-polarised): from 14 s (16 k-points) to 58 s (64 k-points) on 16 vCPUs (AMD EPYC), summing to 87 s.", "PBEsol+U search for the lowest filling of the orbitals (40 atoms, 6 k-points, spin-polarised, light settings): 40 s on 4 vCPUs (AMD EPYC).", "PBEsol+U relaxation (40 atoms, 16 k-points, spin-polarised, 7 steps): 35 s on 16 vCPUs (AMD EPYC).", "PBEsol+U single point with band energies, 2 runs (40 atoms, 64 k-points, spin-polarised): 85 s (bands at 55 k-points) and 97 s (bands at 73 k-points) on 16 vCPUs (AMD EPYC).", "PBEsol+U DFPT permittivity and Born charges with their ground state (40 atoms, 24 k-points, further k-points of its own for the field's response, spin-polarised): 7.8 min on 16 vCPUs (AMD EPYC).", "phono3py and FourPhonon, phonon Boltzmann transport with three-phonon scattering and randomly sampled four-phonon processes, after a fit of force constants to given forces (20 atoms, 378 three-phonon q-points): 10 min on 16 vCPUs (AMD EPYC).", "Together these used 22 vCPU-hours."]}}